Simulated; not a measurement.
{"film": "amorphous In–Zn oxide (In:Zn = 1:1)", "defect": "an oxygen vacancy", "method": "Plane-wave PAW DFT in VASP 6.6.1, with the potentials In_d, Ga_d_GW, Zn, O and H, at 450 eV, in a periodic amorphous cell of about 72 metal atoms, made self-consistent at the one k-point (¼, ¼, ¼). Each run begins with a rough one in PBEsol, which in a charged cell gives a BRMIX warning, as it starts from neutral atoms. Every run is a single point at a structure that r²SCAN relaxed in our DFT code, in a cell that a learned potential had quenched. A defect's structure is a minimum from a search about one site. It needn't be the lowest there, nor its charge the stable one. The cell has one defect for about 100 O, and a uniform background cancels any charge. Its O are matched to the perfect film's by the least movement, which also names any vacant site, and a distance from the defect is from the nearest of that site and its H. The O K edge is the absorption of X-rays by one O's 1s electron, in the dipole approximation, as the mean of three polarisations. The cell is made self-consistent, without spin, with a whole 1s electron or half of one taken from that O and from the cell, in the meta-GGA r²SCAN or LAK. With that density held, the empty levels are found at four special k-points. A line's energy is its level, plus the cost in total energy of the whole hole in the same functional, plus one constant for each method, which puts crystalline ZnO's highest peak at 537.6 eV, the median of seven published spectra, which span 1.1 eV. Lines are Gaussians, 1 eV wide at half height, and there are no vibrations or excitations of a second electron. Everything is for 528 to 548 eV. The edge is where the cross-section first reaches 0.25 Mb, the mean energy is weighted by it, and a peak is a maximum that stands out by 3% of the highest. An initial-state shift is the depth of r²SCAN's 1s level with no hole, less the mean in the perfect cell. For that, the levels of the half of the atoms that lie furthest from the defect are aligned with the perfect cell's. The O is the hydroxyl's, or at a vacancy the one within 4 Å whose level the vacancy changes most, up or down. It's compared with the O at the same site of the perfect film. A film's spectrum would be the mean over all its O. The initial-state shifts aren't corrected for the charged defect's periodic images or background. In, Ga and Zn count as bonded to O within 2.65, 2.35 and 2.5 Å, and to H within 2.45, 2.2 and 2.25, and H to O within 1.3.", "film's_making": "The film is modelled by 7 cubic, periodic and stoichiometric cells of 162 atoms, with no surface and no hydrogen of their own. A learned potential cooled each from a melt, at 10 K/ps from 1,900 to 700 K, at no pressure. 5 more of this film's cells were dropped for beginning to crystallise. r²SCAN relaxed the cells to zero pressure, though a cube keeps a shear stress of about 1 GPa, and aged them: it put a vacancy (neutral, and +2) or a proton at each O, or a hydride beside each metal atom, relaxed, undid that and relaxed again, and kept any form that was over 0.04 eV lower with no O–O or metal–metal bond. A wider search can still find lower ones. A sputtered or ALD film isn't made so, and its structure may differ.", "known_errors": "At three sites in r²SCAN with a whole hole, a 3×3×3 mesh in place of the four k-points changed the cross-section by 1% on average, and moved the edge and peaks by at most 0.1 eV, though a faint peak can come or go. No larger cell was tried, and no second code has repeated a spectrum.", "lab_check": "Six measured peaks of crystalline β-Ga₂O₃, In₂O₃ and Mg(OH)₂ were compared with our nearest ones. On the scale that we had fixed beforehand, from the highest peaks of ZnO and MgO, r²SCAN's with a whole hole were 1.0 eV off on average, or 30% of the peaks' spacing, which misses our bar of 15%. That matched different peaks of MgO, so after seeing the spectra we set the scale here on ZnO alone. On it the miss is 0.5 eV (15%) with a whole hole in either functional, which is no fresh test. Half a hole does as well on the oxides, but gives no separate first peak in the hydroxide. The heights weren't checked, and we found no measured spectrum of a film like these or of a defect.", "series": "O K edges: oxygen vacancies in amorphous In–Zn oxide (In:Zn = 1:1)", "cell": {"name": "cell 6, site 132", "atoms_with_no_defect": "In36 Zn36 O90", "side_Å": 12.78, "film's_density_g/cm³": 6.32}, "charge": "+2", "metals_about_the_vacant_site_in_the_perfect_film": "In2Zn2", "atoms_within_4_Å_of_the_defect_or_described_below,_by_their_numbers_in_this_cell,_xyz_in_Å": "the vacant site: 0.00 0.00 0.00; O 92: 1.43 -0.51 0.54; Zn 53: -0.07 -1.63 1.29; Zn 55: 1.07 -1.07 -1.62; In 31: 1.05 1.25 1.65; O 73: -1.00 1.13 2.03; O 87: -0.55 -2.17 -1.67; In 9: -2.60 0.59 0.86; O 78: -2.11 -1.48 1.26; O 140: 1.06 2.84 0.28; O 72: -3.05 -0.29 -1.11; In 10: -1.70 -0.69 -2.72; O 112: 0.40 -0.12 -3.27; Zn 63: -0.88 3.27 -0.10; O 159: -2.62 2.36 -0.24; O 89: 0.32 -3.48 0.81; O 99: 2.90 -1.56 -1.62; In 27: 3.57 -0.79 0.36; O 80: -0.15 -1.89 3.31; Zn 44: -1.28 -3.66 -0.41; O 132: 1.07 0.64 3.75", "O": "atom 92", "is": "the most changed O within 4 Å", "neighbours_(and_how_many_O_each_metal_has)": "Zn at 2.02 Å (4 O), In at 2.12 Å (5 O), In at 2.16 Å (5 O), Zn at 2.26 Å (4 O)", "from_the_defect_Å": 1.61, "in_the_perfect_film": "In at 2.05 Å (5 O), Zn at 2.16 Å (5 O), In at 2.18 Å (6 O), In at 2.22 Å (6 O)", "moved_from_there_Å": 1.37, "initial-state_shift_in_r²SCAN_eV": 1.1, "of_which_the_change_from_the_perfect_film_eV": 1.06, "absorption_in_the_perfect_film": {"cross-section_in_Mb_at_every_0.5_eV_from_528_eV": {"r²SCAN, whole hole": "0.00 0.00 0.00 0.00 0.01 0.06 0.13 0.25 0.42 0.69 0.91 0.96 0.90 0.84 0.82 0.68 0.54 0.53 0.61 0.74 0.81 0.70 0.53 0.47 0.50 0.56 0.58 0.51 0.42 0.37 0.34 0.33 0.34 0.36 0.38 0.38 0.39 0.39 0.35 0.32 0.33", "r²SCAN, half a hole": "0.00 0.00 0.00 0.01 0.04 0.09 0.17 0.28 0.45 0.69 0.89 1.02 1.03 1.00 0.92 0.74 0.63 0.66 0.79 0.94 0.96 0.79 0.65 0.62 0.66 0.72 0.70 0.62 0.52 0.45 0.41 0.41 0.43 0.45 0.44 0.43 0.45 0.41 0.37 0.36 0.36", "LAK, whole hole": "0.00 0.00 0.00 0.00 0.02 0.07 0.15 0.26 0.43 0.70 0.89 0.93 0.89 0.84 0.80 0.66 0.52 0.50 0.58 0.71 0.78 0.66 0.50 0.44 0.47 0.53 0.57 0.51 0.43 0.38 0.34 0.32 0.33 0.36 0.37 0.37 0.37 0.37 0.34 0.32 0.32"}, "peaks_in_eV_(and_Mb)": {"r²SCAN, whole hole": "533.4 (0.96), 537.9 (0.81), 540.9 (0.58), 546.3 (0.39)", "r²SCAN, half a hole": "533.8 (1.04), 537.8 (0.97), 540.6 (0.73), 544.5 (0.45)", "LAK, whole hole": "533.4 (0.93), 537.9 (0.78), 541.0 (0.57), 546.3 (0.38)"}, "edge_eV": {"r²SCAN, whole hole": 531.51, "r²SCAN, half a hole": 531.4, "LAK, whole hole": 531.47}, "mean_energy_eV": {"r²SCAN, whole hole": 538.37, "r²SCAN, half a hole": 538.47, "LAK, whole hole": 538.33}}, "absorption_with_the_defect": {"cross-section_in_Mb_at_every_0.5_eV_from_528_eV": {"r²SCAN, whole hole": "0.00 0.00 0.00 0.00 0.00 0.03 0.10 0.21 0.45 0.85 1.02 0.98 1.01 0.98 0.90 0.93 0.95 0.85 0.66 0.47 0.46 0.51 0.47 0.40 0.33 0.29 0.29 0.30 0.31 0.33 0.34 0.33 0.33 0.33 0.34 0.36 0.39 0.40 0.42 0.44 0.44", "r²SCAN, half a hole": "0.00 0.00 0.00 0.00 0.01 0.05 0.14 0.28 0.54 0.83 0.95 1.01 1.06 1.04 1.05 1.15 1.26 1.15 0.86 0.70 0.70 0.67 0.58 0.48 0.41 0.38 0.38 0.38 0.39 0.40 0.38 0.37 0.37 0.37 0.38 0.42 0.43 0.44 0.45 0.46 0.47", "LAK, whole hole": "0.00 0.00 0.00 0.00 0.01 0.05 0.12 0.24 0.56 0.95 1.00 0.92 0.94 0.92 0.87 0.92 0.94 0.81 0.62 0.45 0.45 0.49 0.45 0.37 0.31 0.28 0.28 0.29 0.30 0.32 0.33 0.32 0.32 0.33 0.34 0.37 0.39 0.40 0.41 0.43 0.44"}, "peaks_in_eV_(and_Mb)": {"r²SCAN, whole hole": "533.0 (1.02), 535.8 (0.95), 538.5 (0.51)", "r²SCAN, half a hole": "536.0 (1.26)", "LAK, whole hole": "532.8 (1.02), 535.8 (0.95), 538.5 (0.49)"}, "edge_eV": {"r²SCAN, whole hole": 531.63, "r²SCAN, half a hole": 531.41, "LAK, whole hole": 531.53}, "mean_energy_eV": {"r²SCAN, whole hole": 538.07, "r²SCAN, half a hole": 538.09, "LAK, whole hole": 538.0}}, "change_from_the_perfect_film_eV": {"edge": {"r²SCAN, whole hole": 0.12, "r²SCAN, half a hole": 0.02, "LAK, whole hole": 0.05}, "mean energy": {"r²SCAN, whole hole": -0.3, "r²SCAN, half a hole": -0.37, "LAK, whole hole": -0.34}}, "run_times": ["r²SCAN ground state, with core levels and field gradients, in VASP, 2 runs (161 to 162 atoms): 517 to 554 s each on 16 vCPUs (AMD EPYC, Intel Xeon).", "r²SCAN single point with a core hole, and its absorption at that density, in VASP, 2 runs (161 to 162 atoms): 1,272 to 2,134 s each on 16 vCPUs (AMD EPYC, Intel Xeon).", "r²SCAN single point with half a core hole, and its absorption at that density, in VASP, 2 runs (161 to 162 atoms): 2,199 to 2,477 s each on 16 vCPUs (AMD EPYC, Intel Xeon).", "LAK single point with a core hole, and its absorption at that density, in VASP, 2 runs (161 to 162 atoms): 1,702 to 2,284 s each on 16 vCPUs (AMD EPYC, Intel Xeon).", "LAK ground state, with core levels and field gradients, in VASP, 2 runs (161 to 162 atoms): 722 to 810 s each on 16 vCPUs (AMD EPYC, Intel Xeon)."]}